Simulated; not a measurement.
{"material": "amorphous In₈₃Sn₁₇ oxide", "family": "amorphous oxide semiconductors", "design": {"base": "In", "second": "Sn", "second_percent": 17, "third": null, "third_percent": 0, "fourth": null, "fourth_percent": 0}, "nominal_atomic_percent": {"In": 32.11, "O": 61.32, "Sn": 6.58}, "method": "One cell of this glass, which learned potentials quenched from the melt and DFT then relaxed. One cell's values scatter about the glass's. Springs kept the hot anions from pairing. So fast a quench leaves more disorder than a real glass has, and the composition may really crystallise or unmix. VASP then calculated the cells in r²SCAN+rVV10 at one k-point, without spin. A cell counts as relaxed if no force is over 0.15 eV/Å. A learned potential proposes how the ions follow a strain or a field, and directions in which it slides are pinned. That can leave one cell's modulus a fifth too high. The moduli are Voigt's averages, an upper bound. Neighbours are counted within 1.32 times the cation's usual distance to its three nearest anions, and their means are over the cations. The mean bond length averages each kind of bond's median. The formation energy is from the elements' crystals and molecules, whose runs had their own cutoff and k-meshes, with no correction. The electrons' responses are plain r²SCAN's. ε∞ is from our DFT code, by perturbation theory on a 3×3×3 mesh, with the cells as VASP had relaxed them. The ions' part of κ is VASP's, with Born charges from a finite field at one k-point. The spectrum is VASP's, of independent electrons on a 3×3×3 mesh, with the empty bands raised by HSE06's shift. Tauc's line is fitted where α is 30,000 to 200,000 per cm, and no gap is given where it ends well below the cells' lowest transitions. The index is at 633 nm, from our DFT code's ε∞, with that spectrum's dispersion.", "check_against_measurements": {"summary": "Against measurements on dense films and bulk glasses of oxides and oxynitrides, this method's mean error, and its root-mean-square error in a change, were: density 1% low and 5% (45 cases); Young's modulus 18% low and 21% (29 cases); index 1% high and 3% (34 cases); dielectric constant κ 3% low and 37% (76 cases); Tauc gap 13% low and 23% (31 cases, and 1 with no value). Over amorphous materials of all sorts, they were 1% high and 2% for 50 bond lengths, and 1% high and 13% for 53 coordination numbers. No formation energy or thermal conductivity was compared. Those cases had ε∞ from VASP's finite field at one k-point, so the index and κ with our DFT code's ε∞ haven't been compared with measurements.", "properties": {"density": {"bar": "met", "least_change_taken_as_resolved": "12%"}, "Young's modulus": {"bar": "missed, with an error in a change of 21% (23% among films), against a bar of 11% and 64% for predicting no change", "least_change_taken_as_resolved": "26%"}, "refractive index": {"bar": "missed, with an error in a change of 4.1% among films, against a bar of 3.5% and 19% for predicting no change", "least_change_taken_as_resolved": "7%"}, "dielectric constant κ": {"bar": "missed, with an error in a change of 37% (45% among films), against a bar of 15% and 90% for predicting no change", "least_change_taken_as_resolved": "57%"}, "mean bond length": {"bar": "missed, with an error in a change of 2.7% among films, against a bar of 2% and 22% for predicting no change", "least_change_taken_as_resolved": "4%"}, "mean coordination number": {"bar": "missed, with an error in a change of 13% (15% among films), against a bar of 10% and 69% for predicting no change", "least_change_taken_as_resolved": "17%"}}}, "atoms_in_the_cell": {"In": 32, "O": 62, "Sn": 7}, "density_g_per_cm3": 6.913, "youngs_modulus_gpa": 115.833, "mean_coordination": 5.641, "mean_bond_length_angstrom": 2.136, "formation_energy_ev_per_atom": -1.804, "static_dielectric_constant": 15.901, "refractive_index": 2.192, "bulk_modulus_gpa": 114.554, "shear_modulus_gpa": 43.498, "electronic_dielectric_constant": 4.504, "hse06_gap_between_levels_at_gamma_ev": 2.24, "failures": [], "structure_from_the_learned_potential": {"cubic_cell_side_angstrom": 11.002, "positions_angstrom": {"In": [[0.633, 0.495, 4.686], [0.316, 9.035, 2.195], [6.6, 7.947, 10.694], [3.178, 8.667, 4.614], [5.51, 8.535, 7.211], [2.116, 3.029, 6.163], [0.404, 7.244, 5.565], [7.493, 4.695, 1.385], [10.286, 6.092, 1.84], [6.994, 5.073, 8.44], [4.947, 2.712, 7.812], [10.365, 3.674, 3.996], [6.42, 10.564, 2.308], [1.097, 0.385, 10.87], [5.323, 2.987, 3.331], [9.946, 4.67, 7.1], [2.532, 6.55, 7.76], [7.929, 5.413, 4.827], [9.853, 3.659, 10.472], [10.964, 7.024, 9.727], [5.782, 7.417, 2.767], [4.438, 4.877, 0.156], [4.683, 0.394, 5.399], [7.456, 0.239, 7.863], [2.617, 5.891, 3.125], [2.722, 7.897, 0.131], [4.669, 5.368, 5.615], [2.025, 9.922, 8.026], [8.934, 10.256, 10.43], [9.172, 1.468, 1.872], [6.406, 2.044, 10.922], [8.573, 7.892, 7.669]], "O": [[6.843, 9.897, 9.671], [10.775, 2.851, 1.489], [2.103, 9.631, 1.205], [0.197, 10.545, 9.033], [2.793, 0.024, 9.756], [4.581, 9.25, 2.658], [2.552, 10.66, 4.104], [0.452, 2.204, 9.777], [6.108, 6.202, 0.935], [6.787, 7.123, 8.81], [8.921, 0.971, 9.177], [3.369, 3.873, 3.107], [10.372, 10.694, 0.933], [9.706, 8.344, 5.949], [1.231, 0.553, 6.705], [4.941, 9.408, 5.367], [7.355, 9.378, 6.931], [5.763, 1.207, 9.058], [9.083, 5.603, 0.235], [9.686, 7.826, 2.78], [4.914, 0.359, 0.706], [5.731, 3.87, 9.697], [4.572, 8.584, 10.441], [5.898, 4.253, 6.879], [6.514, 1.22, 6.245], [10.621, 9.898, 3.95], [4.216, 6.847, 4.097], [9.257, 0.702, 6.525], [4.49, 6.826, 7.092], [7.303, 7.424, 4.304], [3.442, 6.372, 1.284], [2.747, 3.479, 0.387], [8.232, 2.921, 0.514], [3.121, 5.381, 9.432], [0.41, 4.955, 9.995], [4.056, 2.296, 5.803], [8.854, 4.876, 2.957], [7.679, 0.419, 0.848], [7.074, 8.68, 1.589], [2.58, 5.115, 6.005], [9.866, 1.551, 3.848], [2.897, 2.788, 8.176], [0.572, 7.414, 0.728], [8.219, 5.987, 6.847], [8.738, 3.466, 5.48], [6.033, 4.828, 4.07], [9.318, 8.319, 9.581], [8.786, 4.006, 8.702], [4.265, 10.077, 7.88], [1.222, 2.562, 4.253], [5.676, 3.488, 1.32], [2.027, 8.364, 6.444], [7.309, 2.133, 3.272], [1.85, 8.029, 9.226], [4.879, 0.898, 3.305], [7.74, 10.542, 4.0], [0.829, 4.891, 2.682], [1.508, 7.628, 3.725], [10.432, 5.452, 5.141], [0.227, 6.393, 7.645], [0.239, 3.039, 7.179], [1.996, 1.153, 1.7]], "Sn": [[1.742, 3.079, 2.139], [4.743, 10.51, 9.83], [8.78, 8.866, 4.258], [8.139, 1.516, 5.003], [1.914, 3.728, 9.595], [10.65, 1.214, 7.97], [3.434, 10.858, 2.21]]}}, "structure_relaxed_by_dft": {"cubic_cell_side_angstrom": 10.971, "positions_angstrom": {"In": [[0.628, 0.497, 4.673], [0.309, 9.009, 2.197], [6.6, 7.912, 10.67], [3.178, 8.645, 4.593], [5.509, 8.506, 7.174], [2.117, 3.015, 6.133], [0.406, 7.233, 5.538], [7.45, 4.661, 1.414], [10.238, 6.077, 1.833], [6.982, 5.059, 8.423], [4.971, 2.699, 7.763], [10.337, 3.671, 3.988], [6.394, 10.519, 2.312], [1.097, 0.378, 10.841], [5.285, 2.97, 3.344], [9.928, 4.664, 7.085], [2.524, 6.541, 7.734], [7.89, 5.394, 4.828], [9.814, 3.641, 10.446], [10.942, 7.008, 9.704], [5.765, 7.373, 2.768], [4.426, 4.856, 0.155], [4.662, 0.383, 5.399], [7.437, 0.236, 7.848], [2.599, 5.874, 3.122], [2.723, 7.874, 0.134], [4.653, 5.352, 5.592], [2.023, 9.897, 7.99], [8.904, 10.225, 10.415], [9.146, 1.451, 1.873], [6.379, 2.025, 10.902], [8.561, 7.872, 7.661]], "O": [[6.831, 9.861, 9.635], [10.743, 2.832, 1.466], [2.09, 9.609, 1.196], [0.187, 10.496, 8.998], [2.787, 0.016, 9.718], [4.541, 9.19, 2.626], [2.546, 10.636, 4.103], [0.461, 2.187, 9.741], [6.087, 6.18, 0.935], [6.768, 7.106, 8.782], [8.897, 0.979, 9.166], [3.353, 3.864, 3.096], [10.343, 10.666, 0.947], [9.688, 8.334, 5.947], [1.245, 0.564, 6.686], [4.963, 9.369, 5.321], [7.353, 9.357, 6.892], [5.752, 1.2, 9.033], [9.026, 5.579, 0.232], [9.642, 7.801, 2.79], [4.889, 0.36, 0.699], [5.718, 3.853, 9.659], [4.572, 8.556, 10.407], [5.91, 4.253, 6.831], [6.481, 1.239, 6.249], [10.579, 9.88, 3.939], [4.196, 6.824, 4.095], [9.232, 0.697, 6.511], [4.483, 6.801, 7.074], [7.268, 7.406, 4.316], [3.427, 6.344, 1.285], [2.733, 3.461, 0.374], [8.197, 2.901, 0.524], [3.116, 5.372, 9.404], [0.401, 4.936, 9.942], [4.067, 2.322, 5.73], [8.825, 4.866, 2.963], [7.652, 0.401, 0.857], [7.062, 8.646, 1.599], [2.562, 5.109, 5.978], [9.83, 1.556, 3.843], [2.919, 2.788, 8.132], [0.569, 7.392, 0.735], [8.202, 5.975, 6.835], [8.708, 3.461, 5.482], [6.013, 4.841, 4.014], [9.281, 8.287, 9.587], [8.759, 3.965, 8.67], [4.269, 10.074, 7.82], [1.224, 2.55, 4.23], [5.632, 3.456, 1.322], [2.033, 8.349, 6.419], [7.274, 2.146, 3.274], [1.854, 8.019, 9.197], [4.871, 0.874, 3.3], [7.71, 10.532, 4.004], [0.815, 4.878, 2.664], [1.495, 7.621, 3.701], [10.422, 5.438, 5.131], [0.215, 6.398, 7.625], [0.246, 3.033, 7.155], [1.991, 1.151, 1.7]], "Sn": [[1.733, 3.071, 2.127], [4.734, 10.477, 9.79], [8.741, 8.848, 4.267], [8.108, 1.53, 5.001], [1.913, 3.716, 9.549], [10.62, 1.211, 7.951], [3.421, 10.823, 2.205]]}}, "run_times": ["r²SCAN response to a field in our DFT code, 3 runs (98 to 101 atoms): 30 to 31 s each on one H100."]}